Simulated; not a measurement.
{"formula": "RhCu2Zn5", "space_group": "I4/mmm", "property": "Bader charges", "method": {"name": "r²SCAN, with Bader's analysis of the density", "program": "our DFT code", "known_error": "In our tests on over 100 crystals, our DFT code's and VASP's mean charges of an element differed by 0.01 e in the median, and by about 0.3 e at most, in perchlorates, where our DFT code's match a calculation with all the electrons."}, "notes": ["Sites are numbered by element in the order of the structure's list, and are given only where an element's atoms differ by 0.05 e or more.", "A Bader charge is not an oxidation state: in a salt it's usually smaller, and in an alloy it also counts how the atoms share the space.", "Our own script averages the atoms' charges, and gives any maximum of the density on a bond between two like atoms of a non-metal or metalloid to those atoms.", "Electrons between the atoms, as in an electride, count as an atom's unless the density has a maximum there."], "structure": {"cell": {"a": 3.793, "c": 14.391}, "sites": [["Rh", "2a", 0, 0, 0], ["Cu", "4e", 0, 0, 0.2467], ["Zn", "2b", 0, 0, 0.5], ["Zn", "8g", 0, 0.5, 0.13]], "relaxed_in": "r²SCAN", "starting_structure": "a calculated one from the Alexandria database"}, "values": {"mean_charges_e": {"Rh": -0.7, "Cu": -0.17, "Zn": 0.21}, "charges_of_unlike_sites_e": {"Zn1": 0.27, "Zn2": 0.19}, "mean_basin_volumes_Å3": {"Rh": 17.4, "Cu": 12.7, "Zn": 12.2}}, "ground_state": {"method": "r²SCAN", "program": "our DFT code", "energy_above_hull_meV_per_atom": 9, "magnetic_order": "none"}, "run_times": {"this_property": ["Our DFT code, r²SCAN single point with Bader charges (8 atoms, 972 k-points): 24 s on 4 vCPUs (Intel Xeon)."]}}